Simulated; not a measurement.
{"formula": "Li5NbO5", "space_group": "C2/m", "property": "electronic permittivity and Born charges", "method": {"name": "HSE06 perturbation theory, with the ions held, on the structure from r²SCAN", "program": "dft", "known_error": "In our tests of HSE06 on 19 crystals without moments, the electronic permittivity was typically 2% from the measured one, and at worst 35% too low."}, "notes": ["The indices and the reflectance, at normal incidence, hold well below the gap and above the vibrations, and the polarisability is by Clausius and Mossotti's relation. A single permittivity is a mean over directions, and the single index and the reflectance follow from the mean electronic permittivity. The principal indices are listed lowest first, and the birefringence is their spread.", "Tensors have x along a and y in the plane of a and b, and a Born tensor is that of the atom at its site's listed position, with a row for each direction of the field. An element's sites are numbered in the structure's order.", "The structure's stability wasn't tested in HSE06.", "The remaining notes are on the crystal's structure and ground state.", "In a wide-gap oxide of Ti, V, Nb, Ta, Mo or W, the gap in r²SCAN is typically 0 to 15% below the measured edge of absorption, by our tests."], "caution": "The crystal's structure or ground state is in some doubt; see the notes after the results.", "values": {"electronic_permittivity": 3.43, "refractive_index": 1.85, "principal_refractive_indices": [1.811, 1.849, 1.893], "birefringence": 0.082, "reflectance_below_the_gap": 0.089, "electronic_polarisability_Å3_per_formula_unit": 11.3, "electronic_permittivity_tensor": [[3.39, 0, 0.06], [0, 3.58, 0], [0.06, 0, 3.3]], "born_charges_e": [{"site": "Li1", "mean": 1.0, "tensor": [[0.86, 0, -0.25], [0, 0.67, 0], [-0.2, 0, 1.48]]}, {"site": "Li2", "mean": 1.12, "tensor": [[1.09, 0, 0.08], [0, 1.03, 0], [0.11, 0, 1.26]]}, {"site": "Li3", "mean": 0.97, "tensor": [[1.22, 0, 0.05], [0, 1.03, 0], [-0.02, 0, 0.64]]}, {"site": "Nb", "mean": 6.44, "tensor": [[6.03, 0, 0.22], [0, 7.7, 0], [0.23, 0, 5.59]]}, {"site": "O1", "mean": -2.75, "tensor": [[-1.44, 0, -0.1], [0, -5.78, 0], [-0.07, 0, -1.04]]}, {"site": "O2", "mean": -2.16, "tensor": [[-2.99, 0, 0.72], [0, -1.67, 0], [0.64, 0, -1.81]]}, {"site": "O3", "mean": -2.28, "tensor": [[-2.04, 0, -0.78], [0, -1.68, 0], [-0.72, 0, -3.11]]}]}, "structure": {"cell": {"a": 9.673, "b": 4.01, "c": 5.788, "beta": 108.77}, "sites": [["Li", "2a", 0, 0, 0], ["Li", "4i", 0.2875, 0, 0.1555], ["Li", "4i", 0.3091, 0, 0.6384], ["Nb", "2c", 0, 0, 0.5], ["O", "2d", 0, 0.5, 0.5], ["O", "4i", 0.1462, 0, 0.3263], ["O", "4i", 0.1576, 0, 0.8179]], "relaxed_in": "r²SCAN", "starting_structure": "a calculated one from the Materials Project"}, "ground_state": {"method": "r²SCAN", "program": "dft", "energy_above_hull_meV_per_atom": 10, "magnetic_order": "none"}, "notes_on_the_results": {"notes": ["The remaining notes are on the crystal's structure and ground state.", "Learned potentials relaxed some other structures of this formula and put them higher, and DFT didn't calculate them, so one may still be lower."]}, "run_times": {"this_property": ["HSE06 single point (11 atoms, 30 k-points): 6 s on 16 vCPUs (AMD EPYC).", "HSE06 DFPT permittivity and Born charges with their ground state (11 atoms, 30 k-points): 3.8 min on 16 vCPUs (AMD EPYC).", "HSE06 DFPT permittivity and Born charges with their ground state (11 atoms, 100 k-points, 120-point k-mesh for the field's response in a reduced basis, 432-point k-mesh for the sum of the electric susceptibility, 3×3×3 k-mesh for the exact exchange in that response): 11 min on 32 vCPUs (AMD EPYC).", "Together these used 7.1 vCPU-hours."]}}